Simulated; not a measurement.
{"formula": "Dy2V2O7", "space_group": "Fd-3m", "property": "refractive index and optical absorption", "method": {"name": "r²SCAN+U by independent particles, moved to HSE06's gap, without excitons, local fields, phonons or spin–orbit coupling", "program": "our DFT code", "known_error": "We have no test on magnets or with 4f electrons held in the core, and in our tests on 54 other crystals with direct gaps over 1.2 eV, it missed the refractive index measured below the gap by 3% on average."}, "notes": ["HSE06 can hold up moments and open a false gap in a compound that is really a metal, as many with one d electron or a mixed valence are.", "The onsets share the error of HSE06's gap. In our tests on seven magnetic oxides of Ti or V, HSE06's gap was 0.9 to 2.2 eV wider than the measured one.", "The remaining notes are on the crystal's structure and ground state.", "Dy is calculated as trivalent, with its 4f electrons held in the core, so their moment and levels are left out. Its PAW file is pslibrary's, regenerated with an added f projector that was set by agreement with VASP.", "r²SCAN+U can choose the wrong magnetic order, or give one to a crystal that really has none.", "A U can give moments to a compound with one d electron that really has none, as it does the metal SrVO₃, and VO₂, whose ions really pair."], "caution": "Some of these results are doubtful; see the notes after them.", "structure": {"origin_choice": 2, "cell": {"a": 9.994}, "sites": [["Dy", "16c", 0, 0, 0], ["V", "16d", 0.5, 0.5, 0.5], ["O", "8a", 0.125, 0.125, 0.125], ["O", "48f", 0.4197, 0.125, 0.125]], "relaxed_in": "r²SCAN+U (U = 1 eV on V)", "starting_structure": "a calculated one from the Materials Project"}, "values": {"refractive_index_at_long_wavelengths": 2.29, "electronic_permittivity": 5.26, "refractive_index_at_589_nm": 2.43, "abbe_number": null, "onset_of_direct_absorption_at_1_per_μm_eV": 2.7, "onset_above_band_gap_eV": 0.68, "onset_of_direct_absorption_at_10_per_μm_eV": 2.77, "direct_absorption_at_589_nm_per_μm": 0, "efficiency_of_an_ideal_solar_cell_0.5_μm_thick_by_direct_absorption_percent": 7.1}, "ground_state": {"method": "r²SCAN+U", "program": "our DFT code", "energy_above_hull_meV_per_atom": 46, "magnetic_order_without_4f_moments": "ferromagnetic"}, "notes_on_the_results": {"notes": ["Every transition is moved up by 1.63 eV, which makes the least direct gap 2.32 eV, as in HSE06. The band gap in HSE06 is 2.03 eV, and without phonons nothing is absorbed between the two.", "The transition across r²SCAN+U's least direct gap, at Γ, is forbidden or nearly so: its Kane energy 2|p|²/m is under 0.01 eV. The first transition at that point whose mean Kane energy is 1 eV or more lies 1.05 eV higher.", "Direct absorption that is under 1 per μm, but can still matter in a thick piece, begins at the least direct gap of 2.32 eV.", "Up to 9 eV, the mean ε₂, smoothed, has 5 peaks, of which the lowest in energy and the most prominent are 2.1 at 3.0 eV, 3.1 at 4.3 eV, 5.9 at 5.5 eV and 5.4 at 8.0 eV.", "The index rises by 0.1846 from 656 to 486 nm, for an Abbe number of 7.7, which doesn't count, since the crystal absorbs at or near those wavelengths.", "Sunlight (AM1.5G) offers 14.0 mA/cm² above the band gap of 2.03 eV, of which a film 500 nm thick on a mirror, with no reflection at its front, absorbs 4.5 by direct transitions. With only the radiative loss of a perfect absorber with that gap, a film's efficiency would be 7.1%. That is as uncertain as the absorption near the edge.", "The shift exceeds the gap that it corrects, so the strength of the absorption near the edge is uncertain. Where that absorption is strong, the index is uncertain too, even at long wavelengths. In a magnet one shift for all transitions is crude, and those within an ion's own shell, which colour many such crystals, are missing. The 4f electrons of Dy are held in the core, so every transition from or to them is missing, and the real crystal can absorb light below these onsets.", "The remaining notes are on the crystal's structure and ground state.", "Learned potentials relaxed some other structures of this formula and put them higher, and DFT didn't calculate them, so one may still be lower."]}, "run_times": {"this_property": ["Our DFT code, HSE06 single point with band energies (22 atoms, 3×3×3 k-mesh, bands at 4 k-points, spin-polarised): 2.7 min on 16 vCPUs (AMD EPYC).", "Our DFT code, r²SCAN+U single point with independent-particle optics (22 atoms, 6×6×6 k-mesh, 98 empty bands, spin-polarised): 12 min on 4 vCPUs (AMD EPYC).", "Our DFT code, r²SCAN+U single point with independent-particle optics (22 atoms, 6×6×6 k-mesh, 1 k-point for the optics, 68 empty bands, spin-polarised): 24 s on 16 vCPUs (AMD EPYC).", "Together these used 99 vCPU-minutes."]}}